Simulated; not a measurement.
{"formula": "Cu2O", "space_group": "Pn-3m", "property": "barrier to an ion's migration", "of": {"ion": "Cu", "charge": 1, "mechanism": "interstitial", "path": "the easiest"}, "method": {"name": "r²SCAN in a supercell, on paths from nudged elastic bands in the learned potential PET-OMat", "program": "The DFT code, with UPET 0.3.1 and ASE 3.30 for the paths", "known_error": "For insulators' own interstitials we have compared only four barriers with measurements, and plain r²SCAN was 0.2 to 0.4 eV too low for F in three fluorites, and 0.06 for Ag in AgBr."}, "notes": ["The barrier is the least energy, above the lowest form of one isolated interstitial, at which the hops that were found join into an endless path. The energy to make the interstitial, its binding to other defects, and zero-point motion are left out.", "Within one search, any second potential only recalculates the energies, with no atom moved, and its figures aren't given here.", "The search follows a limited number of forms and hops, and can miss a lower path.", "Fixed settings of the search for hops, unless a run says otherwise: BFGS relaxes the defect's forms to 0.015 eV/Å or for 150 steps, whichever comes first. A band starts with 5 to 9 images between its ends, and has springs of 1 eV/Å² and the improved tangent. FIRE moves it to 0.3 eV/Å or for 25 steps, and then, with its top image climbing and looser limits for the others, to 0.04 eV/Å or for 80 steps. A band that passes a resting place is split there. A top image that hasn't settled is then moved on its own, by BFGS. A hop is given up if its ends relax to other places, if over 0.12 eV/Å is left on its top image, or if an atom jumps over 2.2 Å between images. In a larger cell BFGS relaxes each form and saddle to 0.01 eV/Å or for 110 steps, with a saddle kept from moving along its band. Any band still running 120 minutes into the search is stopped, and so is any relaxation at 180 minutes.", "Fixed settings of DFT's correction of a hop: it takes up to 10 quasi-Newton steps, which start from the potential's force constants and move no atom over 0.2 Å. They end once the next is predicted to change the energy by under 0.02 eV, or 0.06 after the last that is allowed, and that change is added. A saddle whose first forces reach 0.15 eV/Å (rms) is also tested by a step off it.", "The remaining notes are on the crystal's structure and ground state.", "r²SCAN binds monovalent Cu in oxides too weakly against divalent Cu and the metal, by about 0.1 eV for each Cu atom in our test against measurement. So it makes Cu₂O unstable against CuO and Cu, though the real one is stable.", "r²SCAN puts Cu's and Ag's filled d levels too high, so such a compound's gap is typically 0.8 to 1.5 eV too narrow, and can close."], "caution": "Some of these results are doubtful; see the notes after them.", "structure": {"origin_choice": 2, "cell": {"a": 4.246}, "sites": [["Cu", "4b", 0, 0, 0], ["O", "2a", 0.25, 0.25, 0.25]], "relaxed_in": "r²SCAN", "starting_structure": "a measured one from the Crystallography Open Database"}, "values": {"barrier_eV": 0.42, "path_crosses_the_crystal": "in all three directions", "hops_calculated_in_DFT": [{"between": "form A and form B", "length_Å": 1.51, "saddle_above_the_lowest_form_eV": 0.42}], "energy_above_the_lowest_form_eV": {"form A": 0.0, "form B": 0.39}, "neighbours_of_the_moving_ion": {"at_the_limiting_saddle": "2 O at 2.00 to 2.07 Å and 4 Cu at 2.29 to 2.42 Å", "nearest_other_atom_there": "O at 2.84 Å", "nearest_O_there_had_they_not_moved": "2.12 to 2.26 Å"}, "by_the_learned_potential_alone": {"barrier_without_size_correction_eV": 0.28, "energies_along_the_limiting_hop_without_size_correction_eV": [0.0, 0.02, 0.03, 0.03, 0.13, 0.28, 0.28], "limiting_hop_bows_by_Å": 0.1}}, "ground_state": {"method": "r²SCAN", "program": "dft", "energy_above_hull_meV_per_atom": 27, "magnetic_order": "none"}, "notes_on_the_results": {"notes": ["The supercell has 48 atoms and repeats every 8.5 Å, with the crystal's lattice held. The interstitial is made by adding Cu⁺, against a uniform background charge, so no polaron goes with it. PET-MAD was tried first, but didn't reach the saddle of a hop that might decide the barrier.", "The potential's own values and the hops' lengths come from structures that the learned potential PET-OMat relaxed and DFT didn't. The potential was trained on PBE, and has no notion of charge.", "In PET-OMat the perfect supercell is slightly unstable: relaxed from small random shifts, its atoms end up to 0.17 Å from their sites, and its energy falls by 1.5 meV per atom, or 0.07 eV in all. The hops are those of the distorted supercell, with one of each kind standing for the rest.", "As the potential relaxes it in this supercell, without DFT, the interstitial can rest in several forms. Form A is at (0.00, 0.00, 0.50), with 2 O at 2.15 Å and 6 Cu at 2.42 to 2.46 Å. Form B, which is 0.28 eV higher, is at (0.16, 0.25, 0.75), with 2 O at 1.97 Å and 4 Cu at 2.36 to 2.47 Å.", "As the potential relaxes it, form B has equivalent places 0.6 Å apart, which the search counts as one. No saddle was sought for the step between them, so if the path needs that step, the barrier may be higher.", "The barrier isn't corrected for the strain between the defect and its periodic copies, which is often worth 0.1 eV. The potential's correction, from a cell of 192 atoms (14.7 Å), wasn't applied, since not every form and saddle could be followed into that cell.", "On the potential's interstitial and saddle, r²SCAN found forces of 0.10 eV/Å (rms). Relaxing them in r²SCAN moved atoms by up to 0.14 Å. That took 1 step for the interstitial and 1 step for the saddle."]}, "run_times": {"this_property": ["The learned potential PET-MAD, relaxations and nudged elastic bands for an interstitial's hops (49 atoms, at least 1 path, minima and saddles relaxed again with 193 atoms): 2.6 min on 16 vCPUs (AMD EPYC).", "The learned potential PET-OMat, relaxations and nudged elastic bands for an interstitial's hops (49 atoms, at least 2 paths, minima and saddles relaxed again with 193 atoms): 16 min on 16 vCPUs (AMD EPYC).", "The learned potential PET-OMat, finite-difference Hessian to precondition DFT's steps, 3 runs (49 atoms): 33 to 36 s each on 4 vCPUs (AMD EPYC), summing to 1.7 min.", "r²SCAN single point, 6 runs (49 atoms, 2×2×2 k-mesh, charged cell): 44 to 65 s each on 4 vCPUs (AMD EPYC), summing to 5.6 min.", "Together these used 5.5 vCPU-hours."]}}